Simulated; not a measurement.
{"material": "amorphous Ge₃₈As₂₁Se₄₁", "family": "selector and phase-change alloys", "design": {"base": "Se", "second": "As", "second_percent": 21, "third": "Ge", "third_percent": 38, "fourth": null, "fourth_percent": 0}, "nominal_atomic_percent": {"As": 21.0, "Ge": 38.0, "Se": 41.0}, "method": "One cell of this glass, which learned potentials quenched from the melt and DFT then relaxed. One cell's values scatter about the glass's. The melts were cooled under a load, which was chosen to bring six trial glasses near their measured densities. So fast a quench leaves more disorder than a real glass has, and the composition may really crystallise or unmix. VASP then calculated the cells in r²SCAN+rVV10 at one k-point, without spin. A learned potential proposes how the ions follow a strain or a field, and directions in which it slides are pinned. That can leave one cell's modulus a fifth too high. The moduli are Voigt's averages, an upper bound. Neighbours are counted within 0.4 Å of the sum of their covalent radii but not across four-membered rings, and their means are over the atoms. The mean bond length averages each kind of bond's median. The formation energy is from the elements' crystals and molecules, with no correction. The electrons' responses are plain r²SCAN's. The spectrum is of independent electrons on a finer mesh, with the empty bands raised by HSE06's shift. Tauc's line is fitted where α is 100,000 to 400,000 per cm. The index is at 1550 nm, from that spectrum alone. The index leaves out the defects' absorption, below the Tauc gap or under 0.25 eV in r²SCAN. A nearly gapless cell's index can be a fifth from the others'.", "check_against_measurements": {"summary": "Against measurements on chalcogenide films and glasses, this method's mean error, and its root-mean-square error in a change, were: density 3% low and 4% (32 cases, and 1 with no value); Young's modulus 14% low and 20% (32 cases); index 7% high and 11% (18 cases); dielectric constant κ 4% high and 24% (8 cases, and 2 with no value); Tauc gap 22% low and 29% (27 cases). Over amorphous materials of all sorts, they were 1% high and 2% for 50 bond lengths, and 1% high and 13% for 53 coordination numbers. Between like materials the Tauc gap did no better than predicting no change. There were too few cases to judge dielectric constant κ. No formation energy or thermal conductivity was compared.", "properties": {"density": {"bar": "met", "least_change_taken_as_resolved": "10%"}, "Young's modulus": {"bar": "missed, with an error in a change of 20%, against a bar of 13% and 44% for predicting no change", "least_change_taken_as_resolved": "22%"}, "refractive index": {"bar": "missed, with an error in a change of 11%, against a bar of 3.5% and 22% for predicting no change", "least_change_taken_as_resolved": "13%"}, "mean bond length": {"bar": "missed, with an error in a change of 2.7% among films, against a bar of 2% and 22% for predicting no change", "least_change_taken_as_resolved": "4%"}, "mean coordination number": {"bar": "missed, with an error in a change of 13% (15% among films), against a bar of 10% and 69% for predicting no change", "least_change_taken_as_resolved": "17%"}}, "failed": {"Tauc gap, between like materials": "an error in a change of 29%, against a bar of 9% and 24% for predicting no change"}}, "atoms_in_the_cell": {"As": 22, "Ge": 39, "Se": 42}, "density_g_per_cm3": 4.764, "youngs_modulus_gpa": 34.225, "mean_coordination": 2.893, "mean_bond_length_angstrom": 2.453, "formation_energy_ev_per_atom": -0.079, "bulk_modulus_gpa": 22.86, "shear_modulus_gpa": 13.685, "failures": [], "structure_from_the_learned_potential": {"cubic_cell_side_angstrom": 13.924, "positions_angstrom": {"As": [[2.089, 6.288, 0.884], [11.938, 10.698, 7.929], [10.154, 13.57, 5.816], [10.68, 0.762, 7.972], [2.284, 3.93, 0.189], [13.007, 5.669, 3.708], [5.439, 2.51, 1.263], [10.801, 5.854, 4.661], [1.699, 7.317, 8.036], [8.607, 2.188, 7.734], [9.728, 11.448, 7.045], [5.452, 3.577, 7.404], [1.909, 3.19, 2.559], [2.708, 7.255, 12.579], [13.502, 6.188, 11.749], [6.957, 0.131, 13.612], [5.305, 6.012, 6.994], [4.414, 5.919, 1.627], [4.735, 4.288, 13.665], [9.35, 12.801, 9.054], [1.435, 9.354, 13.037], [3.952, 6.825, 8.956]], "Ge": [[7.127, 7.118, 3.608], [2.925, 13.89, 9.979], [10.922, 8.498, 7.562], [10.636, 8.527, 13.224], [9.769, 2.618, 11.92], [1.939, 13.84, 4.191], [4.549, 10.054, 0.487], [4.242, 3.948, 3.159], [12.332, 12.982, 4.802], [12.933, 10.785, 5.711], [5.51, 0.34, 9.874], [4.587, 11.231, 8.082], [9.359, 0.753, 13.613], [13.883, 8.546, 11.261], [12.414, 0.296, 11.828], [4.946, 9.879, 10.7], [4.923, 8.169, 2.76], [8.149, 3.03, 10.063], [10.457, 8.181, 5.168], [1.078, 2.725, 12.024], [6.282, 12.679, 11.623], [12.49, 6.979, 13.834], [5.6, 13.737, 4.704], [9.417, 6.763, 10.32], [9.408, 4.616, 2.791], [1.301, 13.266, 13.141], [3.028, 3.466, 8.031], [13.02, 3.051, 4.238], [10.688, 4.869, 7.007], [3.603, 5.452, 5.211], [2.683, 8.732, 6.244], [5.859, 3.267, 4.954], [7.116, 12.375, 1.475], [10.342, 0.479, 2.085], [11.545, 5.416, 10.202], [1.455, 10.776, 5.8], [12.335, 11.19, 0.079], [7.716, 5.334, 13.624], [7.354, 0.085, 8.255]], "Se": [[2.976, 1.1, 12.305], [0.154, 0.461, 5.65], [11.821, 9.827, 11.529], [12.438, 13.194, 2.361], [7.684, 4.96, 4.781], [12.334, 6.622, 8.066], [10.348, 10.105, 0.995], [10.094, 4.679, 13.0], [8.526, 6.867, 1.647], [2.715, 7.48, 4.167], [8.218, 8.895, 4.781], [6.991, 10.141, 0.715], [13.847, 8.781, 0.893], [8.564, 7.892, 12.295], [12.158, 9.345, 3.994], [12.313, 5.137, 1.454], [1.697, 4.537, 6.321], [5.152, 12.329, 2.864], [7.498, 5.324, 10.068], [7.732, 3.163, 1.184], [4.936, 9.315, 6.576], [11.765, 2.243, 10.647], [0.151, 12.872, 10.886], [3.153, 4.814, 9.986], [2.369, 12.111, 7.512], [7.288, 10.722, 10.794], [10.575, 12.869, 12.537], [1.162, 9.332, 9.358], [13.556, 1.28, 13.695], [2.011, 11.545, 3.611], [4.973, 8.11, 12.853], [8.833, 8.347, 8.604], [6.043, 2.39, 10.965], [3.673, 0.936, 5.504], [10.578, 2.208, 3.765], [7.248, 1.439, 4.325], [6.494, 12.456, 6.549], [4.159, 11.686, 12.319], [8.899, 12.692, 3.021], [1.665, 1.702, 8.743], [2.236, 0.883, 2.046], [12.407, 3.201, 6.636]]}}, "structure_relaxed_by_dft": {"cubic_cell_side_angstrom": 13.955, "positions_angstrom": {"As": [[2.373, 6.208, 0.952], [11.942, 10.775, 7.921], [10.158, 13.637, 5.798], [10.726, 0.792, 7.979], [2.323, 3.84, 0.209], [13.076, 5.637, 3.736], [5.448, 2.389, 1.246], [10.836, 5.857, 4.63], [1.699, 7.355, 8.083], [8.636, 2.205, 7.749], [9.714, 11.528, 7.065], [5.411, 3.6, 7.334], [1.953, 3.173, 2.584], [2.818, 7.177, 12.637], [13.609, 6.172, 11.763], [6.91, 0.122, 13.696], [5.247, 6.03, 6.951], [4.763, 5.992, 1.572], [4.695, 3.775, 13.505], [9.402, 12.878, 9.107], [1.54, 9.297, 13.086], [3.968, 6.836, 8.974]], "Ge": [[7.102, 7.222, 3.616], [2.928, 13.9, 10.0], [10.963, 8.552, 7.559], [10.755, 8.476, 13.301], [9.748, 2.629, 11.996], [1.95, 13.849, 4.227], [4.601, 9.994, 0.517], [4.208, 4.169, 3.194], [12.334, 13.068, 4.793], [12.914, 10.859, 5.698], [5.493, 0.376, 9.876], [4.519, 11.302, 8.163], [9.305, 0.8, 13.694], [0.03, 8.523, 11.319], [12.412, 0.267, 11.917], [4.968, 9.927, 10.69], [4.827, 8.223, 2.823], [8.186, 3.034, 10.08], [10.472, 8.206, 5.166], [1.061, 2.69, 12.119], [6.248, 12.743, 11.658], [12.61, 6.929, 13.888], [5.603, 13.768, 4.724], [9.512, 6.8, 10.339], [9.359, 4.67, 2.763], [1.302, 13.238, 13.228], [2.986, 3.478, 7.986], [12.982, 3.024, 4.134], [10.704, 4.897, 6.976], [3.513, 5.527, 5.207], [2.618, 8.812, 6.29], [5.873, 3.354, 4.851], [7.101, 12.383, 1.498], [10.289, 0.551, 2.098], [11.638, 5.459, 10.205], [1.388, 10.842, 5.842], [12.422, 11.185, 0.083], [7.672, 5.464, 13.567], [7.382, 0.092, 8.289]], "Se": [[2.97, 1.033, 12.325], [0.156, 0.48, 5.663], [11.957, 9.832, 11.627], [12.411, 13.326, 2.371], [7.703, 5.024, 4.816], [12.383, 6.68, 8.072], [10.441, 10.086, 1.012], [10.083, 4.702, 13.059], [8.499, 6.967, 1.651], [2.666, 7.575, 4.209], [8.236, 8.959, 4.812], [7.045, 10.159, 0.729], [0.04, 8.74, 0.927], [8.677, 7.943, 12.313], [12.186, 9.367, 4.002], [12.413, 5.092, 1.48], [1.622, 4.538, 6.288], [5.158, 12.295, 2.928], [7.595, 5.348, 10.045], [7.699, 3.174, 1.032], [4.879, 9.394, 6.654], [11.726, 2.163, 10.688], [0.132, 12.896, 10.95], [3.094, 4.819, 9.953], [2.268, 12.113, 7.618], [7.288, 10.794, 10.791], [10.593, 12.886, 12.679], [1.228, 9.36, 9.44], [13.588, 1.274, 13.767], [1.996, 11.565, 3.629], [5.052, 8.073, 12.882], [8.876, 8.354, 8.622], [5.993, 2.503, 10.834], [3.669, 0.837, 5.606], [10.491, 2.277, 3.755], [7.223, 1.471, 4.308], [6.501, 12.479, 6.585], [4.156, 11.694, 12.371], [8.908, 12.738, 2.996], [1.674, 1.676, 8.707], [2.362, 0.865, 2.094], [12.381, 3.197, 6.535]]}}, "run_times": ["melt and quench on a learned NEP in LAMMPS, and an anneal on PET-MAD-S 1.6, 6 runs (97 to 103 atoms): 1,003 to 1,729 s each on 4 vCPUs (AMD EPYC, Intel Xeon).", "r²SCAN+rVV10 relaxation in VASP, 6 runs (97 to 103 atoms): 553 to 1,016 s each on 16 vCPUs (AMD EPYC, Intel Xeon).", "r²SCAN response to a field in VASP, 3 runs (97 to 103 atoms): 1,576 to 3,043 s each on 16 vCPUs (AMD EPYC).", "r²SCAN+rVV10 force constants in VASP, 3 runs (97 to 103 atoms): 443 to 553 s each on 16 vCPUs (AMD EPYC, Intel Xeon).", "r²SCAN+rVV10 elastic constants in VASP, 6 runs (97 to 103 atoms): 730 to 1,078 s each on 16 vCPUs (AMD EPYC, Intel Xeon).", "HSE06 levels in VASP, 4 runs (97 to 103 atoms): 123 to 230 s each on 16 vCPUs (AMD EPYC, Intel Xeon).", "r²SCAN optical spectrum in VASP, 4 runs (97 to 103 atoms): 349 to 695 s each on 16 vCPUs (AMD EPYC, Intel Xeon).", "r²SCAN response to a field in VASP, with no result: 6,216 s on 16 vCPUs (AMD EPYC)."]}